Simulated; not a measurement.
{"formula": "RbLuSe2", "space_group": "R-3m", "property": "electric field gradients and quadrupole couplings", "method": {"name": "r²SCAN+rVV10", "program": "dft", "known_error": "In our tests on 74 crystals, 83 quadrupole couplings of various elements lay typically 10% from the measured ones, and within 25% four times in five, though small ones can be far off."}, "notes": ["The gradients are for atoms at rest. Vzz is the tensor's principal value of largest size. A coupling is the size of eQVzz/h, for the isotope's tabulated quadrupole moment Q (Stone, IAEA, INDC(NDS)-0833, 2021).", "Spin–orbit coupling is left out, which can move the gradients at and beside Lu. In our tests it moved some heavy elements' by next to nothing, and Bi's in Bi₂Se₃ by over half.", "The remaining notes are on the crystal's structure and ground state.", "The gap in r²SCAN+rVV10 is typically 20 to 30% too narrow, by our tests."], "structure": {"cell": {"a": 4.113, "c": 23.645}, "sites": [["Rb", "3a", 0, 0, 0], ["Lu", "3b", 0, 0, 0.5], ["Se", "6c", 0, 0, 0.2314]], "relaxed_in": "r²SCAN+rVV10", "starting_structure": "a measured one from the Crystallography Open Database"}, "values": {"sites": {"Rb": {"Vzz_1e21_V_per_m2": -6.24, "asymmetry": 0.0, "Vzz_axis": "along c", "isotope": "87Rb", "quadrupole_coupling_size_MHz": 20.1, "highest_NQR_line_MHz": 10.1}, "Lu": {"Vzz_1e21_V_per_m2": 2.44, "asymmetry": 0.0, "isotope": "175Lu", "quadrupole_coupling_size_MHz": 206, "highest_NQR_line_MHz": 44.2}, "Se": {"Vzz_1e21_V_per_m2": -0.69, "asymmetry": 0.0}}}, "ground_state": {"method": "r²SCAN+rVV10", "program": "dft", "energy_above_hull_meV_per_atom": 0, "magnetic_order": "none"}, "run_times": {"this_property": ["r²SCAN+rVV10 single point with electric field gradients (4 atoms, 392 k-points): 8 s on 4 vCPUs (AMD EPYC)."]}}